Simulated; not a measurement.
{"formula": "CuScSnS3", "space_group": "Pnma", "property": "Mössbauer parameters", "of": {"nucleus": "119Sn"}, "method": {"name": "r²SCAN", "program": "dft", "known_error": "In our tests its isomer shifts missed 27 measured ones by 0.12 mm/s on average, and its splittings were typically a quarter off, and too large for tin(II)."}, "notes": ["The parameters are for atoms at rest. Velocities are for the γ ray of 23.87 keV. The splitting has the sign of eQVzz, for the excited level's tabulated quadrupole moment Q of −132 mb (Stone, IAEA, INDC(NDS)-0833, 2021).", "The isomer shift is against CaSnO₃ or SnO₂, from the density at the nucleus by a straight line that is fitted to the measured shifts of 27 sites. How well it ranks similar crystals hasn't been tested.", "Spin–orbit coupling is left out, which can move the gradients at and beside Sn. In our tests it moved some heavy elements' by next to nothing, and Bi's in Bi₂Se₃ by over half.", "Where the asymmetry is near 1, the signs and Vzz's axis say little.", "The remaining notes are on the crystal's structure and ground state.", "r²SCAN puts Cu's and Ag's filled d levels too high, so such a compound's gap is typically 0.6 to 1.1 eV too narrow, and can close."], "values": {"sites": {"Sn": {"isomer_shift_mm_per_s": 4.0, "quadrupole_splitting_mm_per_s": -0.08, "Vzz_1e21_V_per_m2": 0.9, "asymmetry": 0.82, "Vzz_axis": "at 71° to its shortest bond (to S)"}}}, "structure": {"cell": {"a": 9.773, "b": 3.79, "c": 12.742}, "sites": [["Cu", "4c", 0.2384, 0.25, 0.2195], ["Sc", "4c", 0.0194, 0.25, 0.74], ["Sn", "4c", 0.2872, 0.25, 0.4927], ["S", "4c", 0.0432, 0.25, 0.1177], ["S", "4c", 0.2631, 0.25, 0.8264], ["S", "4c", 0.4239, 0.25, 0.1142]], "relaxed_in": "r²SCAN", "starting_structure": "a calculated one from the Open Quantum Materials Database"}, "ground_state": {"method": "r²SCAN", "program": "dft", "energy_above_hull_meV_per_atom": 52, "magnetic_order": "none"}, "notes_on_the_results": {"notes": ["By Löwdin's projections, Sn's valence shell holds 1.92 s and 1.50 p electrons, of which the p orbital along the axis of Vzz holds 0.49 electrons, and the two across it 0.51 each on average. These counts move charge from anions to cations, so they compare only between sites with like neighbours, and to about 0.03 electron. In our tests an imbalance of under 0.2 electron followed the gradient poorly. In a few test crystals an s electron was worth about +3.6 mm/s of shift, and a p electron −0.4."]}, "run_times": {"this_property": ["r²SCAN single point with electric field gradients (24 atoms, 84 k-points): 15 s on 16 vCPUs (Intel Xeon).", "r²SCAN single point (24 atoms, 84 k-points): 26 s on 16 vCPUs (Intel Xeon).", "Together these used 11 vCPU-minutes."]}}